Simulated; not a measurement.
{"series": "SiIOC(CH3)(CHC(CH3)(O))*, on the clean faces of conductors", "what_changes": "the face", "about": "These values are gathered from the members' own records, and the series may have further members that aren't given here. A pair of members is compared in the methods that have both. The methods disagree on it if two put it in opposite orders, each by more than any stated margin, and it's otherwise too close to tell if one is within that margin. Signs are counted likewise. A percentage is null where the mean size is within the margin. Agreement between methods doesn't show that they're right.", "quantities": [{"quantity": "the energy of 5 CH4(g) + 2 H2O(g) + SiH4(g) + HI(g) → SiIOC(CH3)(CHC(CH3)(O))* + 11 H2(g), in eV", "methods_and_checks": ["Plane-wave PAW DFT. rev-vdW-DF2 made the structures and vibrations, from starts that learned potentials proposed, and r²SCAN+rVV10, optB88-vdW and RPBE are single points on those structures. optB88-vdW is close kin to rev-vdW-DF2, so their agreement shows little, and RPBE has no dispersion, so it binds large fragments too weakly. A star marks what is adsorbed. Each fragment is alone in its cell on a clean face, where a film that grows is crowded and rough. Energies are electronic, with no zero-point energy unless they say so. Against 9 binding energies of H, O and small molecules on Ru, Rh and Ir, derived from measurements, the mean absolute error was 0.33 eV (29% of the mean size) in rev-vdW-DF2, 0.49 (43%) in r²SCAN+rVV10, 0.33 (29%) in optB88-vdW and 0.29 (25%) in RPBE. In rev-vdW-DF2, all of them were too strong. RPBE's error is mostly that of NH₃ and two alkanes, which it binds too weakly or not at all. In rev-vdW-DF2, 7 differences between them of over 0.2 eV (0.61 on average) were 25% off, and 100% had the right sign. So rev-vdW-DF2 missed our pass mark (0.2 eV and 25%, with differences under 50% off and 85% right in sign). Trends between faces are barely tested. No measured case had a halogen, a precursor or a large ligand, or was on Mo or a compound."], "members": [{"member": "CoSi(100)", "rev-vdW-DF2": 1.28, "r²SCAN+rVV10": 1.65, "optB88-vdW": 1.28, "RPBE": 4.61}, {"member": "CoSi₂(110)", "rev-vdW-DF2": 1.97, "r²SCAN+rVV10": 2.23, "optB88-vdW": 1.89, "RPBE": 5.0}, {"member": "CoSi₂(111)", "rev-vdW-DF2": 2.39, "r²SCAN+rVV10": 2.63, "optB88-vdW": 2.33, "RPBE": 5.35}, {"member": "CsCl-type RuSi(110)", "rev-vdW-DF2": 2.45, "r²SCAN+rVV10": 2.94, "optB88-vdW": 2.34, "RPBE": 5.39}, {"member": "IrSi(011)", "rev-vdW-DF2": 0.73, "r²SCAN+rVV10": 0.91, "optB88-vdW": 0.65, "RPBE": 3.65}, {"member": "MnP-type RhSi(011)", "rev-vdW-DF2": 1.01, "r²SCAN+rVV10": 1.42, "optB88-vdW": 0.85, "RPBE": 4.04}, {"member": "NiSi(010)", "rev-vdW-DF2": 0.91, "r²SCAN+rVV10": 1.12, "optB88-vdW": 0.86, "RPBE": 4.01}, {"member": "NiSi(111)", "rev-vdW-DF2": 1.7, "r²SCAN+rVV10": 2.0, "optB88-vdW": 1.54, "RPBE": 4.69}, {"member": "NiSi₂(111)", "rev-vdW-DF2": 2.32, "r²SCAN+rVV10": 2.76, "optB88-vdW": 2.09, "RPBE": 5.06}, {"member": "PtSi(011)", "rev-vdW-DF2": 1.44, "r²SCAN+rVV10": 1.62, "optB88-vdW": 1.26, "RPBE": 4.13}, {"member": "ScSi(010)", "note": "In DFT 1 of its 5 starts didn't stay whole, and the lowest of those became SiOC(CH3)(CHC(CH3)(O))* + I*, so this minimum may be a high and short-lived one, whose energy is no guide to how strongly the face binds it.", "rev-vdW-DF2": 0.57, "r²SCAN+rVV10": 1.21, "optB88-vdW": 0.24, "RPBE": 3.55}], "agreement": {"margin": 0.05, "all methods but RPBE": {"on_each_member's_sign": {"agree": 11, "disagree": 0}, "on_each_pair's_order": {"agree": 49, "disagree": 3, "too_close_to_tell": 3}}, "all methods": {"on_each_member's_sign": {"agree": 11, "disagree": 0}, "on_each_pair's_order": {"agree": 49, "disagree": 4, "too_close_to_tell": 2}}, "r²SCAN+rVV10 against rev-vdW-DF2": {"on_each_member's_sign": {"agree": 11, "disagree": 0}, "on_each_pair's_order": {"agree": 51, "disagree": 3, "too_close_to_tell": 1}, "mean_difference": 0.338, "mean_absolute_difference_as_percent_of_the_mean_size": 22.2, "mean_absolute_difference_in_changes_between_members_as_percent_of_their_mean_size": 20.7}, "optB88-vdW against rev-vdW-DF2": {"on_each_member's_sign": {"agree": 11, "disagree": 0}, "on_each_pair's_order": {"agree": 52, "disagree": 0, "too_close_to_tell": 3}, "mean_difference": -0.131, "mean_absolute_difference_as_percent_of_the_mean_size": 8.6, "mean_absolute_difference_in_changes_between_members_as_percent_of_their_mean_size": 13.1}, "RPBE against rev-vdW-DF2": {"on_each_member's_sign": {"agree": 11, "disagree": 0}, "on_each_pair's_order": {"agree": 52, "disagree": 1, "too_close_to_tell": 2}, "mean_difference": 2.97, "mean_absolute_difference_as_percent_of_the_mean_size": 195.1, "mean_absolute_difference_in_changes_between_members_as_percent_of_their_mean_size": 22.9}}}]}